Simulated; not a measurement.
{"step": "cyclo[C(CH2)CHCHCHCH]* → cyclo[C(CH2)CCHCHCH]* + H*", "face": "ZrSi₂(021)", "about": "Part of a network of reactions for the thermal atomic layer deposition of ZrSi2 on itself. The slab was cut from the crystal at rev-vdW-DF2's lattice (a = 3.698, b = 14.789, c = 3.674 Å), and is 8.9 Å thick, with its lowest 56% of atoms held and Si outermost. In rev-vdW-DF2 it had the lowest surface energy, by only 2.8%, of 36 endings of 9 low-index faces that aren't polar, each in its smallest cell, at chemical potentials midway between those of the film's equilibria with its two neighbouring solids. In rev-vdW-DF2's tests of this slab with Cl, CO and an adatom, a finer k-mesh than the energies' moved an energy of adsorption by up to 0.02 eV (1.3%), a wider cell (where the site was the same) by 0.03 eV (2.3%), and more held layers by 0.10 eV (7.1%), where the percentages are of those energies' mean size. By rev-vdW-DF2's static energies this ending would take up more Si even at the film's Si-poor limit, so a lone fragment here binds to a face that would probably be partly covered.", "method": "Plane-wave PAW DFT in our DFT code. rev-vdW-DF2 made the structures and vibrations, from starts that learned potentials proposed, and r²SCAN+rVV10, optB88-vdW and RPBE are single points on those structures. optB88-vdW is close kin to rev-vdW-DF2, so their agreement shows little, and RPBE has no dispersion, so it binds large fragments too weakly. A star marks what is adsorbed. Each fragment is alone in its cell on a clean face, where a film that grows is crowded and rough. Energies are electronic, with no zero-point energy unless they say so. The slab is Zr18Si36, with its lowest 30 atoms held, in a cell of 0.92 nm² by 27.5 Å, with a dipole correction. Its k-mesh is 2×2 shifted for structures and 3×3 for energies, which are extrapolated from a Gaussian smearing of 0.2 eV. Each energy had a search for lower electronic states. rev-vdW-DF2's also tested for a magnet, and the other methods have spin only where it found one. Wavenumbers are with the slab held still, so by the reduced mass the stretch of a bond to one of its atoms is too low, by up to about half where that atom is much the lighter. Reactants and products are each at their lowest found, and apart, from runs that aren't among those timed here. Free molecules and solids were relaxed in rev-vdW-DF2 too, in cells and meshes of their own, and each method has one cutoff for them and the slab. Atoms count as bonded within 1.22 times the sum of their covalent radii plus 0.1 Å, and hollows of different stacking aren't told apart.", "search": "The learned potential PET-MAD began 18 scans and 40 guesses with the bonds half made, and refined the lowest, which it also tried at 24 other places. Another learned potential climbed from 32 copies of the lowest tops. DFT tried 2 of the lowest paths, and a lower one may exist. Moves between sites and conformers are taken to be faster than the step. One calculator jumped between all these structures, which is the likely cause of any warning on its trajectory's energy.", "known_errors": ["Against 15 barriers of small molecules on Ru, Rh, Ir and NiAl, derived from measurements (three are those of functionals that match molecular beams, one of them RPBE), the mean absolute error was 0.41 eV (46% of the mean size) in rev-vdW-DF2, 0.50 (55%) in r²SCAN+rVV10, 0.35 (39%) in optB88-vdW and 0.16 (18%) in RPBE. On average rev-vdW-DF2 put the 7 from the gas 0.56 eV (77%) too low, the 5 splittings on the surface 0.29 eV (31%) too low and the 3 recombinations 0.28 eV (22%) too high. In rev-vdW-DF2, 29 differences between them of over 0.2 eV (0.87 on average) were 58% off, and 86% had the right sign. So rev-vdW-DF2 missed our pass mark (0.2 eV and 25%, with differences under 50% off and 85% right in sign). RPBE met it. Trends between faces are barely tested. No measured case had a halogen, a precursor or a large ligand, or was on Mo or a silicide.", "A random 162 steps were searched again on PET-MAD alone, about three times as hard and from another seed. In rev-vdW-DF2 its top was over 0.1 eV lower (about 14% of a typical barrier) in 24, and that much higher in 11. Only 10 of the lower ones were converged saddles that lead to the products, and those were at most 0.5 eV lower.", "As a test of the program alone, VASP made r²SCAN+rVV10 single points on the same structures for 1099 steps of smaller fragments without spin. Its barriers differed from our DFT code's by a mean 0.004 eV (0.6% of their mean size), and by at most 0.03."], "outcome": "The top is a saddle that was converged on DFT's forces, with a negative curvature along its mode. DFT relaxations from its two sides gave the structures before and after it. Those could stop at 0.05 eV/Å, so either may be a shelf and no true minimum.", "top_above_the_reactants_eV": {"rev-vdW-DF2": 0.78, "r²SCAN+rVV10": 0.87, "optB88-vdW": 0.81, "RPBE": 0.8, "range": "0.09 eV, 11% of their mean size (0.09 eV without RPBE)"}, "top_above_the_free_molecule_eV": {"rev-vdW-DF2": -1.54, "r²SCAN+rVV10": -1.72, "optB88-vdW": -1.44, "RPBE": -0.26, "range": "1.46 eV, 118% of their mean size (0.28 eV without RPBE)", "signs": "agree"}, "reaction_energy_eV": {"rev-vdW-DF2": -0.52, "r²SCAN+rVV10": -0.5, "optB88-vdW": -0.47, "RPBE": -0.25, "range": "0.27 eV, 62% of their mean size (0.05 eV without RPBE)", "signs": "agree"}, "rates": {"about": "By transition-state theory, at kT/h over the highest in free energy of the top and the two sides, with no tunnelling, diffusion or count of equivalent paths. Where two fragments meet, a constant is per site, and is to be multiplied by both coverages. The adsorbate's atoms vibrate harmonically on a rigid slab, with imaginary modes and those under 50 cm⁻¹ raised to that, which understates the entropy of what is loosely bound.", "°C": [200, 300, 400], "forward": {"rev-vdW-DF2_zero_point_change_to_the_top_eV": -0.16, "rev-vdW-DF2_prefactor_over_the_top_at_300_°C_per_s": "5.0e+12", "log10_rate_constant_per_s": {"rev-vdW-DF2": [6.0, 7.2, 8.1], "r²SCAN+rVV10": [5.0, 6.4, 7.4], "optB88-vdW": [5.7, 7.0, 7.9], "RPBE": [5.8, 7.0, 7.9], "range": [1.0, 0.8, 0.7], "range_without_RPBE": [1.0, 0.8, 0.7]}}, "backward": {"rev-vdW-DF2_zero_point_change_to_the_top_eV": -0.09, "rev-vdW-DF2_prefactor_over_the_top_at_300_°C_per_s": "5.8e+13", "log10_rate_constant_per_s": {"rev-vdW-DF2": [0.8, 3.1, 4.8], "r²SCAN+rVV10": [0.0, 2.5, 4.2], "optB88-vdW": [1.0, 3.3, 4.9], "RPBE": [3.4, 5.3, 6.6], "range": [3.4, 2.8, 2.4], "range_without_RPBE": [1.0, 0.8, 0.7]}}, "from_the_gas": {"about": "Of an ideal gas that is trapped at every collision, and then either leaves or takes this step, on 15 sites a nm².", "collisions_per_site_and_s_at_10_Pa": [9100.0, 8300.0, 7700.0], "log10_chance_per_collision": {"rev-vdW-DF2": [0.0, 0.0, 0.0], "r²SCAN+rVV10": [0.0, 0.0, 0.0], "optB88-vdW": [0.0, 0.0, 0.0], "RPBE": [-1.2, -1.8, -2.2], "range": [1.2, 1.8, 2.2], "range_without_RPBE": [0.0, 0.0, 0.0]}}}, "in_rev-vdW-DF2": {"apart": {"cyclo[C(CH2)CHCHCHCH]*": "C to 1 Si (×2)", "cyclo[C(CH2)CCHCHCH]*": "C to 1 Si and 1 Zr (×2); H to 1 Zr; C to 1 Zr (×4)", "H*": "H to 1 Si and 1 Zr"}, "along_the_path": {"before": {"eV_against_the_top_on_the_structures_mesh": -0.8, "parting_C5–H6_Å": 1.12, "bonded": "C to 1 Si (×2)"}, "top": {"eV_against_the_top_on_the_structures_mesh": 0.0, "parting_C5–H6_Å": 1.64, "bonded": "C to 1 Si and 1 Zr (×2); H to 1 Zr (×2)"}, "after": {"eV_against_the_top_on_the_structures_mesh": -0.54, "parting_C5–H6_Å": 2.59, "bonded": "C to 1 Si and 1 Zr (×2); H to 1 Zr; H to 1 Si and 2 Zr; C to 1 Zr"}}, "at_the_top": {"bonds_to_the_slab_Å": {"C1–Si(s)": [1.96], "C1–Zr(s)": [2.79], "H3–Zr(s)": [2.22], "C5–Si(s)": [1.93], "C5–Zr(s)": [2.5], "H6–Zr(s)": [2.0]}, "own_bonds_Å": {"C1–H3": 1.14, "C1–C4": 1.5, "C4–C5": 1.5, "C5–C7": 1.47, "C7–C9": 1.38, "C4–C11": 1.38, "C9–C11": 1.43}, "bader_charge_e": -1.75, "bader_charges_e": {"C1": -0.63, "C4": -0.04, "C5": -0.84, "C7": -0.07, "C9": -0.03, "C11": -0.04}, "work_function_eV": {"clean": 4.95, "with_it": 4.44}, "d_band_centre_of_the_bonded_atoms_when_clean_eV": 1.31, "largest_move_of_a_slab_atom_Å": 0.18, "wavenumbers_cm-1": "1018i 52 118 185 191 229 339 348 528 586 617 660 685 709 733 807 823 887 912 1013 1036 1082 1091 1153 1187 1246 1361 1373 1384 1411 1505 2514 2954 3103 3113 3130", "structure_Å": "C1 0.00 0.00 1.05; H2 -0.11 -0.79 1.82; H3 -1.07 0.38 1.00; C4 0.86 1.11 1.58; C5 1.31 2.35 0.88; H6 -0.26 2.75 0.57; C7 1.92 3.18 1.93; H8 2.39 4.14 1.74; C9 1.87 2.49 3.12; H10 2.27 2.84 4.07; C11 1.22 1.24 2.91; H12 1.00 0.50 3.68; Zr(s) -1.64 0.55 -1.14; Si(s) 0.67 -0.91 -0.55; Zr(s) 0.43 3.61 -1.10; Si(s) 2.62 2.02 -0.50"}}, "notes": ["No barrier was sought between the gas and its adsorbed state."], "run_times": ["a search for a fragment's poses with the learned potential PET-MAD (66 atoms): 566 s on 16 vCPUs (Intel Xeon).", "a search for a step's saddles with the learned potential PET-MAD (66 atoms): 377 s on 16 vCPUs (AMD EPYC).", "rev-vdW-DF2 search for a saddle and its ends in our DFT code, with the learned potential PET-MAD choosing the steps (66 atoms): 283 s on 16 vCPUs (AMD EPYC).", "rev-vdW-DF2 relaxation of a slab in our DFT code (54 atoms): 18 s on 16 vCPUs (AMD EPYC).", "rev-vdW-DF2 single point on a slab in our DFT code, with a search for lower electronic states, 3 runs (54 to 66 atoms): 10 to 330 s each on 16 vCPUs (AMD EPYC, Intel Xeon).", "r²SCAN+rVV10 single point on a slab in our DFT code, with a search for lower electronic states, 2 runs (54 to 66 atoms): 91 to 227 s each on 16 vCPUs (AMD EPYC, Intel Xeon).", "optB88-vdW single point on a slab in our DFT code, with a search for lower electronic states, 2 runs (54 to 66 atoms): 75 to 81 s each on 16 vCPUs (Intel Xeon).", "RPBE single point on a slab in our DFT code, with a search for lower electronic states, 2 runs (54 to 66 atoms): 29 to 42 s each on 16 vCPUs (AMD EPYC, Intel Xeon).", "searches for saddles and their ends with a learned potential, and not DFT (66 atoms): 25 s on one shared H100.", "rev-vdW-DF2 force constants of an adsorbate by finite differences in our DFT code, 2 runs (66 atoms): 391 to 401 s each on 16 vCPUs (AMD EPYC)."]}